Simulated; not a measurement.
{"title": "N₂O inserting O into the Ge–Ge chain bond of (*Ge)(*GeH)₂GeH, on Ge(110), with one H on each top Ge atom", "sort": "insertion into a chain bond", "process": "chemical etching, by neutral molecules or atoms in a vacuum, with no ions, light or solvent", "equation": "(*Ge)(*GeH)₂GeH + N₂O(g) → (*Ge)(*GeH)GeH–O–*GeH + N₂(g)", "notation": "A star marks an atom that is bound to the rest of the solid, a dot a dangling bond, and (g) one molecule or atom in the gas.", "surface": "Ge(110), with one H on each top Ge atom.", "molecules": ["N₂O, nitrous oxide"], "series": [{"series": "An insertion into one of a surface atom's bonds (the surface: Ge(110), with one H on each top Ge atom; the site: 1; the bond: to *GeH (a chain bond); the atom's end groups: H; the atom's bonds to the solid: 3)", "what_changes": "the etchant", "here": "N₂O"}, {"series": "An insertion into one of a surface atom's bonds (the etchant: N₂O; the surface: Ge(110), with one H on each top Ge atom; the site: 1; the atom's end groups: H; the atom's bonds to the solid: 3; the kind of bond: one to the solid)", "what_changes": "the bond", "here": "to *GeH (a chain bond)"}, {"series": "An insertion into one of a surface atom's bonds (the etchant: N₂O; the atom's end groups: H; the atom's bonds to the solid: 3; the kind of bond: one to the solid)", "what_changes": "the surface and its site, and where an atom has unlike bonds the one that breaks", "here": "Ge(110), with one H on each top Ge atom; site 1; (*Ge)(*GeH)₂GeH; bond to *GeH (a chain bond)"}], "method": {"slab": "The slab was cut from the bulk crystal, with 5 atomic layers and an H-capped back. The lowest layer and its H are held. For this record DFT relaxed all but the 24 held atoms of the slab's 84 (Ge₆₀H₂₄), in a periodic cell of 12.00 by 11.31 Å at 90° (1.36 nm²) that is 27.5 Å high. The cell's sides and the held atoms' places were set beforehand, with our DFT code, another plane-wave PAW code.", "dft": "Plane-wave PAW DFT in VASP 6.6.1, with a cutoff of 500 eV, a 2×2 mesh of k-points shifted from Γ by 0.5 and 0.5 of a step, Gaussian smearing of 0.01 eV and a dipole correction. Each gas is one molecule in a box, at the same cutoff. The PAW datasets are VASP's Ge_GW, Ge_d, H_GW, N_GW_new and O_GW_new, whose projectors are applied in real space on slabs. Of an element's two, the one with the d shell as valence is for its atoms in the bonds that the search named, those that leave, those bound to N, O or F before the step, and a gas's. Structures were converged on r²SCAN+rVV10's own forces, to 0.045 eV/Å unless a doubt says otherwise, by our optimiser, in which a learned potential only chooses the next point. Each energy is then a single point from a fresh start, with its total moment held at a whole number. Where a closed shell on a slab had orbitals that polarise easily, or a narrow gap, a start with opposed moments was tried too, and a triplet if that won, if the gap was narrow or, in r²SCAN+rVV10, if one atom had filled and empty levels close together. A molecule with a small gap was tried at other total moments. Other methods began from r²SCAN+rVV10's moments, and on a slab kept an open shell's total. The lowest state is given, and that search can miss a lower one. The values in HSE06-D3(BJ), rev-vdW-DF2 and RPBE are such single points on r²SCAN+rVV10's structures, and not those methods' own minima or saddles. RPBE has no dispersion term, so can put a state that dispersion binds, as it does a large adsorbed molecule, far too high. Short launches in RPBE start each run, seed its spins, and print the charges of r²SCAN+rVV10's orbitals, which they then hold still. Their energies and forces, of which VASP can warn, aren't used. HSE06's exact exchange is on VASP's coarser grid (PRECFOCK = Fast), which by an estimate puts about 1% of such cases off by 0.02 to 0.05 eV, or over 10% of a small value.", "search": "Paths were searched with the potential PET-MAD (PET-MAD-S 1.6, learned from r²SCAN without spin), with D3(BJ) added. From 2 choices of reacting atoms it relaxed 309 poses with the bonds half made, tried to climb from 27 of them to saddles, and drove the bonds from 30 other starts, and found 14 paths, repeats included. 4 of the lowest paths were then tried in DFT. A path, or another reaction altogether, may exist. Beside those counts, a second search from 37 new starts, with another learned potential, offered DFT no further path. The lowest product was also sought by a second search, from new starts.", "zero_point_terms": "They are harmonic, from the vibrations of 13 atoms at and around the reacting bonds, with all the others held. DFT's are from central differences of 0.03 Å, which soften the turning of an X–H, so that a free H₂'s or HF's reads up to about 200i cm⁻¹. "}, "known_errors": ["Where 17 saddles from the same search were set against experiments, mostly for small molecules on silicon and metals, r²SCAN+rVV10's energy from the gas was off by 0.38 eV on average (70% of their mean size), and too low in 16. Against seven measured activation energies of eliminations from silanes, halodisilanes and germanes in the gas, r²SCAN+rVV10 with zero-point terms was off by 0.18 eV on average (8%), and missed our mark on the changes between like reactions (0.28 eV off, or about 100% of their mean size). On those molecules ωB97M-V (7%) and CCSD(T) (5%) met our marks. These checks, and any counts of repeated searches, are from calculations in our DFT code, another code. The quickest 26 of 28 steps that were searched afresh in both codes had the same sort of outcome, though in one a search found only a part of the path. Their r²SCAN+rVV10 barriers and other energies differed by a mean 0.018 eV (under 2%), and by at most 0.05 eV but for two reaction energies (0.13 and 0.28 eV), whose searches probably found different products. The other 2 weren't compared.", "In a random 44 steps with a whole barrier, a harder search from another seed moved that by a mean 0.04 eV (3%), and lowered no highest saddle by over 0.05 eV, but in two it found only a barrier 0.3 or 0.5 eV (5 or 48%) higher. Of eight with a partial or stray path, it lowered one by 1.05 eV (75% of those barriers' mean). Of 11 with no barrier, it gave a saddle in one. ", "Energies are electronic ones, extrapolated to no smearing, with no zero-point, thermal or entropy terms and no spin–orbit coupling. They hold for this slab and coverage, and the slab's size wasn't varied for this case."], "reacting_bonds": {"mechanism_searched": "The bond parts, and O bridges its two atoms.", "where_the_product's_search_began": "directly", "bonds_to_form": ["Ge49–O87", "Ge57–O87"], "bonds_to_break": ["Ge49–Ge57", "O87–N86"]}, "outcome": "No path for this step was found, so the barrier is unknown. The search ended thus: “It reacted in another way first.” The product is the lowest that a separate search with the potential found, relaxed by DFT.", "values": [{"quantity": "barrier", "definition": "No path was found.", "eV": null}, {"quantity": "adsorption energy", "definition": "The energy of the adsorbed complex less that of the reactants apart. It's negative where the gas binds, before it reacts. Only places near the reacting sites were searched.", "eV": {"r²SCAN+rVV10": -0.15, "HSE06-D3(BJ)": -0.14, "rev-vdW-DF2": -0.14, "RPBE": 0.06}, "agreement": "The slab's 3 methods with dispersion agree on the sign, and span 0.01 eV, or 7% of r²SCAN+rVV10's value. RPBE, without dispersion, has the opposite sign to r²SCAN+rVV10.", "zero_point_term_to_add_eV": {"r²SCAN+rVV10": 0.01}}, {"quantity": "reaction energy", "definition": "The energy of the products apart less that of the reactants apart. It's negative where the step releases energy.", "eV": {"r²SCAN+rVV10": -2.31, "HSE06-D3(BJ)": -2.32, "rev-vdW-DF2": -2.09, "RPBE": -1.83}, "agreement": "The slab's 3 methods with dispersion agree on the sign, and span 0.23 eV, or 10% of r²SCAN+rVV10's value. RPBE, without dispersion, has the same sign as r²SCAN+rVV10.", "zero_point_term_to_add_eV": {"r²SCAN+rVV10": -0.05}}], "states": {"about": "All of these are r²SCAN+rVV10's, unless a key names another method. An atom's number is its place in the cell, and a bonded neighbour is any atom within about 1.3 times the sum of the covalent radii, which at a saddle can be a mere contact. Energies count from the surface before the step, with any arriving gas far away. Stiff vibrations are the harmonic ones above 1300 cm⁻¹, of the atoms around the reacting bonds alone. A slab's gap and edges are those of the whole thin slab at its k-points, surface states and underside included, so they aren't the material's own. Those points omit Γ, so they can overstate even the slab's gap, and serve only to compare states. Where a molecule has no bound empty level, its LUMO is a state of its box. The dipole is the whole cell's, and is positive where its positive end is on top. Bader's charges are left out where their basins were doubtful, and on a slab with covalent bonds between like atoms, where their signs can mislead. Hirshfeld's are on another scale, and are usually several times smaller. ", "in_order": [{"state": "the surface before the step", "is": "a minimum", "lengths_Å": {"Ge49–Ge57": 2.43}, "stiff_vibrations_per_cm": [2039, 2040, 2044, 2064], "bonded_neighbours_Å": {"Ge49": "H73 1.54, Ge55 2.43, Ge57 2.43, Ge45 2.44", "Ge57": "H81 1.54, Ge49 2.43, Ge51 2.43, Ge40 2.44"}, "hirshfeld_charges_e": {"Ge49": 0.06, "Ge57": 0.06}, "gap_eV": {"r²SCAN+rVV10": 2.13, "HSE06-D3(BJ)": 2.47}, "band_edges_from_the_vacuum_eV": {"r²SCAN+rVV10": {"highest_filled": -4.97, "lowest_empty": -2.84}, "HSE06-D3(BJ)": {"highest_filled": -5.14, "lowest_empty": -2.67}}, "dipole_e_Å": -0.01}, {"state": "the arriving gas", "is": "a molecule of N₂O", "lengths_Å": {"O87–N86": 1.18}, "stiff_vibrations_per_cm": [1353, 2378], "bonded_neighbours_Å": {"N86": "N85 1.13, O87 1.18", "O87": "N86 1.18"}, "hirshfeld_charges_e": {"N86": 0.21, "O87": -0.12}, "homo_lumo_gap_eV": {"r²SCAN+rVV10": 7.38, "HSE06-D3(BJ)": 8.59}}, {"state": "the adsorbed complex", "is": "a minimum off the path, the lowest that was found with the gas whole, which may lie at another site", "energy_eV": -0.15, "lengths_Å": {"O87–N86": 1.18, "N86–Ge49": 3.68, "O87–Ge57": 3.63}, "stiff_vibrations_per_cm": [1350, 2032, 2036, 2049, 2075, 2371], "bonded_neighbours_Å": {"Ge49": "H73 1.54, Ge55 2.43, Ge57 2.43, Ge45 2.43", "Ge57": "H81 1.54, Ge51 2.43, Ge49 2.43, Ge40 2.44", "N86": "N85 1.13, O87 1.18", "O87": "N86 1.18"}, "hirshfeld_charges_e": {"Ge49": 0.04, "Ge57": 0.05, "N86": 0.21, "O87": -0.1}, "gap_eV": {"r²SCAN+rVV10": 2.13, "HSE06-D3(BJ)": 2.47}, "dipole_e_Å": 0.0}, {"state": "the surface after the step", "is": "a minimum", "lengths_Å": {"Ge49–O87": 1.78, "Ge57–O87": 1.78, "Ge49–Ge57": 3.19}, "stiff_vibrations_per_cm": [2055, 2059, 2061, 2076], "bonded_neighbours_Å": {"Ge49": "H73 1.54, O87 1.78, Ge55 2.40, Ge45 2.46", "Ge57": "H81 1.54, O87 1.78, Ge51 2.40, Ge40 2.46", "O87": "Ge49 1.78, Ge57 1.78"}, "hirshfeld_charges_e": {"Ge49": 0.21, "Ge57": 0.21, "O87": -0.33}, "gap_eV": {"r²SCAN+rVV10": 2.1, "HSE06-D3(BJ)": 2.44}, "band_edges_from_the_vacuum_eV": {"r²SCAN+rVV10": {"highest_filled": -5.14, "lowest_empty": -3.04}, "HSE06-D3(BJ)": {"highest_filled": -5.32, "lowest_empty": -2.87}}, "dipole_e_Å": -0.14}, {"state": "the leaving gas", "is": "a molecule of N₂", "stiff_vibrations_per_cm": [2477], "bonded_neighbours_Å": {"N86": "N85 1.10"}, "hirshfeld_charges_e": {"N86": 0.0}, "homo_lumo_gap_eV": {"r²SCAN+rVV10": 9.08, "HSE06-D3(BJ)": 10.75}}]}, "structures": {"about": "Positions in Å of the reacting groups and the atoms that hold them, with the vacuum along +z. The minima and saddles are r²SCAN+rVV10's. The slab is periodic in its plane, so two bonded atoms may be printed a cell apart.", "the surface before the step": "Ge40 8.00 4.24 13.23; Ge45 6.00 0.00 13.23; Ge49 6.00 1.43 15.20; Ge51 10.00 1.43 15.21; Ge55 4.01 2.81 15.21; Ge57 8.00 2.81 15.20; H73 6.00 0.53 16.46; H81 8.00 3.71 16.46", "the surface after the step": "Ge40 7.97 4.23 13.26; Ge45 6.02 0.01 13.26; Ge49 5.67 1.22 15.37; Ge51 10.09 1.39 15.19; Ge55 3.91 2.85 15.18; Ge57 8.32 3.00 15.37; H73 5.29 0.16 16.42; H81 8.69 4.07 16.42; O87 7.00 2.10 16.16"}, "run_times": ["search for the step's paths with the learned potential PET-MAD and D3(BJ), 2 runs (87 atoms): 4,508 to 6,035 s each on 16 vCPUs (AMD EPYC).", "starts for a second search with the learned potential PET-MAD and D3(BJ), 2 runs (87 atoms): 266 to 315 s each on 8 vCPUs (AMD EPYC).", "searches for saddles and their ends with a learned potential, and not DFT, 2 runs (87 atoms): 217 to 296 s each on one shared H100.", "r²SCAN+rVV10 relaxation in VASP, with the learned potential PET-MAD choosing the steps, 9 runs (84 to 87 atoms): 319 to 1,896 s each on 32 vCPUs (AMD EPYC, Intel Xeon).", "r²SCAN+rVV10 single point in VASP, after a rough start in RPBE, 9 runs (84 to 87 atoms): 257 to 484 s each on 32 vCPUs (AMD EPYC, Intel Xeon).", "r²SCAN+rVV10 relaxation of a molecule in VASP, with the learned potential PET-MAD choosing the steps, 2 runs (2 to 3 atoms): 56 to 167 s each on 8 vCPUs (AMD EPYC).", "r²SCAN+rVV10 single point of a molecule in VASP, after a rough start in RPBE, 2 runs (2 to 3 atoms): 92 to 132 s each on 8 vCPUs (AMD EPYC).", "r²SCAN+rVV10 search for saddles and their ends in VASP, with the learned potential PET-MAD choosing the steps, 2 runs (87 atoms): 10,418 to 24,900 s each on 32 vCPUs (AMD EPYC, Intel Xeon).", "search for the lowest product with the learned potential PET-MAD and D3(BJ) (87 atoms): 164 s on 16 vCPUs (AMD EPYC).", "first guesses at the step's saddles with the learned potential PET-MAD and D3(BJ) (87 atoms): 328 s on 16 vCPUs (AMD EPYC).", "relaxations with a learned potential, and not DFT (85 atoms): 19 s on one shared H100.", "checks of the proposed structures with the learned potential PET-MAD and D3(BJ) (87 atoms): 25 s on 8 vCPUs (Intel Xeon).", "rev-vdW-DF2 single point of a molecule in VASP, after a rough start in RPBE, 2 runs (2 to 3 atoms): 36 to 38 s each on 8 vCPUs (AMD EPYC).", "RPBE single point of a molecule in VASP, after a rough start in RPBE, 2 runs (2 to 3 atoms): 20 to 28 s each on 8 vCPUs (AMD EPYC).", "HSE06-D3(BJ) single point of a molecule in VASP, after a rough start in RPBE, 2 runs (2 to 3 atoms): 22 to 32 s each on 8 vCPUs (AMD EPYC, Intel Xeon).", "rev-vdW-DF2 single point in VASP, after a rough start in RPBE, 4 runs (84 to 87 atoms): 281 to 359 s each on 16 vCPUs (AMD EPYC).", "RPBE single point in VASP, after a rough start in RPBE, 4 runs (84 to 87 atoms): 186 to 259 s each on 16 vCPUs (AMD EPYC).", "HSE06-D3(BJ) single point in VASP, after a rough start in RPBE, 4 runs (84 to 87 atoms): 901 to 1,661 s each on 32 vCPUs (AMD EPYC, Intel Xeon).", "r²SCAN+rVV10 force constants by finite differences in VASP, 4 runs (84 to 87 atoms): 5,121 to 10,918 s each on 32 vCPUs (AMD EPYC).", "r²SCAN+rVV10 force constants by finite differences in VASP, 2 runs (2 to 3 atoms): 264 to 506 s each on 8 vCPUs (AMD EPYC)."]}